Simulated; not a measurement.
{"formula": "ZnBeGe2N4", "space_group": "I-4", "property": "point defect", "of": {"defect": "Li on Zn's site"}, "method": {"name": "DD-RSH-CAM supercell at one k-point, with the atoms held where r²SCAN left them after a search in PBEsol, and corrected for its size", "program": "VASP 6.6.1, with our DFT code for the band gap and the permittivities, and pydefect 0.10.1 for the correction", "known_error": "Four deep acceptors' levels were 0.4 to 1.2 eV deeper than measured."}, "notes": ["Charges from +1 to −1 were calculated, in a supercell of 80 atoms whose images lie 9.7 Å apart. There, at one mean-value k-point, away from Γ, VASP relaxed seven defect structures with PBEsol, and then, with r²SCAN, the best at each charge that the defect held. A relaxation stops, often at its first step in the second functional, once it is predicted to gain under 4 meV more in the first or 8 meV in the second, and that gain is counted. One that runs out of steps may have up to 50 meV left. The size correction (after Kumagai and Oba) uses a static permittivity of 9.7 to 9.8 by axis.", "Only the nearest neighbours are listed, so longer bonds may be left out.", "The remaining notes are on the crystal's structure and ground state.", "The gap in r²SCAN is typically 20 to 30% too narrow, by our tests."], "caution": "Some of these results are doubtful; see the notes after them.", "values": {"host_band_gap_eV": 4.36, "stable_charges": [0, -1], "further_charges_may_be_stable": true, "transition_levels": [{"charges": "0/-1", "above_valence_band_eV": 0.98, "below_conduction_band_eV": 3.38}]}, "structure": {"cell": {"a": 4.352, "c": 8.648}, "sites": [["Zn", "2a", 0, 0, 0], ["Be", "2c", 0, 0.5, 0.25], ["Ge", "2b", 0, 0, 0.5], ["Ge", "2d", 0, 0.5, 0.75], ["N", "8g", 0.2286, 0.2429, 0.3658]], "relaxed_in": "r²SCAN", "starting_structure": "a calculated one from the Open Quantum Materials Database"}, "ground_state": {"method": "r²SCAN", "program": "our DFT code", "energy_above_hull_meV_per_atom": 38, "magnetic_order": "none"}, "notes_on_the_results": {"notes": ["VASP then ran DD-RSH-CAM on two of the defect's structures and on the perfect cell, with the atoms held. Those are the states that were stable in r²SCAN or might become so, and the hybrid hasn't tested any other charge. The valence-band top is the perfect cell's highest level, moved by r²SCAN's step from its k-point to the true top, and the gap of 4.4 eV is DD-RSH-CAM's by our DFT code. DD-RSH-CAM's share of exact exchange falls from 100% at short range to 19% at long range, which is the inverse of the crystal's electronic permittivity, and is half way between at 0.3 Å.", "As the Fermi level rises through the gap, the defect's charge goes from 0 to −1. (0/−1) lies 0.98 eV above the valence-band top and 3.38 eV below the conduction-band bottom. No positive state was found to be stable in the gap (but no starting structure put a second hole into the first one's distortion).", "Counting from the valence-band top, the study from r²SCAN's energies, in HSE06's gap of 3.8 eV, has (0/−1) at 0.63 eV. That puts (0/−1) 3.20 eV below HSE06's conduction-band bottom. That study's energy at a charge of 0 isn't plain r²SCAN's, whose self-interaction tends to spread a carrier. The trapped hole's energy is taken from its orbital, as calculated in the same structure without that carrier.", "At a charge of −1, it has 4 N at 1.98 Å, where Zn had 4 N at 2.00 Å. At a charge of 0, with one unpaired electron and 61% of the atoms' spin on one N, it has 4 N at 1.94 to 2.19 Å, where Zn had 4 N at 2.00 Å.", "At a charge of 0, DD-RSH-CAM leaves a force of 0.8 eV/Å, net of any in the perfect cell, on an atom, so that state might gain up to some tenths of an eV by relaxing. With self-interaction taken out, the study in r²SCAN traps a hole 0.63 eV from the valence-band top, at a charge of 0. Methods can differ by half an eV or more on such a carrier, even on one structure."]}, "run_times": {"this_property": ["Our DFT code, r²SCAN DFPT permittivity and Born charges with their ground state (8 atoms, 6×6×6 k-mesh, further k-points of its own for the field's response): 12 s on 16 vCPUs (AMD EPYC).", "Our DFT code, RPA@r²SCAN dielectric matrix at one q-point with its ground state (8 atoms, 9 k-points, 735 empty bands, 150 eV screening cutoff): 13 s on 4 vCPUs (AMD EPYC).", "Our DFT code, DD-RSH-CAM single point (8 atoms, 128 k-points): 19 s on 16 vCPUs (AMD EPYC).", "Our DFT code, r²SCAN single point (8 atoms, 128 k-points): 4 s on 4 vCPUs (AMD EPYC 9R45).", "Our DFT code, HSE06 single point (8 atoms, 128 k-points): 15 s on 16 vCPUs (AMD EPYC).", "Our DFT code, r²SCAN single point with band energies (8 atoms, 245 k-points, bands at 4 k-points): 8 s on 4 vCPUs (AMD EPYC).", "Our DFT code, r²SCAN DFPT Γ-point phonons, permittivity and Born charges with their ground state (8 atoms, 6×6×6 k-mesh, further k-points of its own for the field's response): 18 s on 16 vCPUs (AMD EPYC).", "pydefect, finite-size charge corrections, 10 runs: 2 to 3 s each on 4 vCPUs (AMD EPYC), summing to 21 s.", "Its runs, timed or not, include those on the perfect crystal, and the semilocal search for the defect's structures."]}}